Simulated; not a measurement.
{"formula": "LaYRu4P4", "space_group": "P4/mmm", "property": "shifts of the vibrations at Γ with pressure", "method": {"name": "harmonic modes at Γ, from force constants by perturbation theory in r²SCAN, in cells with 2% less and more volume, with the shape and atoms relaxed", "program": "The DFT code, with our own scripts for the modes and their slopes", "known_error": "In our only test on a metal, Sb, the slope was nearly twice the measured one, while in 14 insulators without moments, half of 62 measured slopes, all under 10 cm⁻¹ per GPa, were met within 0.4."}, "notes": ["A Grüneisen parameter is −d ln ν/d ln V, and a slope is that times the frequency over the bulk modulus, both at zero pressure and 0 K.", "In our tests, two codes' Grüneisen parameters differed by up to 0.15 for lines above 170 cm⁻¹, and mostly by up to 0.4 for those from 90 to 150, and none under 90 was compared. For a line near 90 cm⁻¹ that pressure softens fast, they were −5.9 and −4.4.", "In our tests on 20 non-magnetic metals in r²SCAN, 1.5 times the k-points along each axis changed the highest line's Grüneisen parameter by 3% or less in 18, and by 10 and 14% in the other two.", "The k-points can move a metal's low modes far: in our tests a denser mesh raised one by half in one metal, and made a large imaginary one real in another."], "caution": "Some of these results are doubtful; see the notes after them.", "values": {"highest_mode_slope_cm-1_per_GPa": 2.9, "highest_mode_gruneisen_parameter": 0.92, "least_gruneisen_parameter_of_modes_from_50_cm-1": null, "modes": [{"frequency_cm-1": 74, "symmetry": "Eg", "allowed_in": "Raman", "gruneisen_parameter": 3.2, "slope_cm-1_per_GPa": 1.8, "kinetic_energy_and_motion": "Ru 78%, P 22%"}, {"frequency_cm-1": 78, "symmetry": "Eu", "allowed_in": "infrared", "gruneisen_parameter": 4.6, "slope_cm-1_per_GPa": 2.7, "kinetic_energy_and_motion": "La 81%"}, {"frequency_cm-1": 111, "symmetry": "A2u", "allowed_in": "infrared", "gruneisen_parameter": 4.0, "slope_cm-1_per_GPa": 3.4, "kinetic_energy_and_motion": "La 79%"}, {"frequency_cm-1": 116, "symmetry": "A1g", "allowed_in": "Raman", "gruneisen_parameter": 2.7, "slope_cm-1_per_GPa": 2.4, "kinetic_energy_and_motion": "Ru 84%, P 16%"}, {"frequency_cm-1": 127, "symmetry": "Eu", "allowed_in": "infrared", "gruneisen_parameter": 2.2, "slope_cm-1_per_GPa": 2.2, "kinetic_energy_and_motion": "Y 82%, Ru 17%"}, {"frequency_cm-1": 150, "symmetry": "B1g", "allowed_in": "Raman", "gruneisen_parameter": null, "slope_cm-1_per_GPa": null, "kinetic_energy_and_motion": "Ru 100%"}, {"frequency_cm-1": 169, "symmetry": "B2u", "allowed_in": "neither Raman nor infrared", "gruneisen_parameter": 1.1, "slope_cm-1_per_GPa": 1.4, "kinetic_energy_and_motion": "Ru 100%"}, {"frequency_cm-1": 172, "symmetry": "A2u", "allowed_in": "infrared", "gruneisen_parameter": 2.01, "slope_cm-1_per_GPa": 2.6, "kinetic_energy_and_motion": "Y 78%, Ru 16%"}, {"frequency_cm-1": 222, "symmetry": "Eu", "allowed_in": "infrared", "gruneisen_parameter": 0.79, "slope_cm-1_per_GPa": 1.3, "kinetic_energy_and_motion": "Ru 67%, P 32%"}, {"frequency_cm-1": 229, "symmetry": "Eg", "allowed_in": "Raman", "gruneisen_parameter": 0.74, "slope_cm-1_per_GPa": 1.3, "kinetic_energy_and_motion": "Ru 69%, P 31%"}, {"frequency_cm-1": 324, "symmetry": "A2u", "allowed_in": "infrared", "gruneisen_parameter": 0.9, "slope_cm-1_per_GPa": 2.2, "kinetic_energy_and_motion": "P 79%, Ru 21%; stretches Ru–P"}, {"frequency_cm-1": 326, "symmetry": "Eg", "allowed_in": "Raman", "gruneisen_parameter": 1.09, "slope_cm-1_per_GPa": 2.7, "kinetic_energy_and_motion": "P 78%, Ru 22%; stretches Ru–P"}, {"frequency_cm-1": 336, "symmetry": "Eu", "allowed_in": "infrared", "gruneisen_parameter": 1.17, "slope_cm-1_per_GPa": 3.0, "kinetic_energy_and_motion": "P 79%, Ru 20%; stretches Ru–P"}, {"frequency_cm-1": 351, "symmetry": "A1g", "allowed_in": "Raman", "gruneisen_parameter": null, "slope_cm-1_per_GPa": null, "kinetic_energy_and_motion": "P 84%, Ru 16%; stretches Ru–P"}, {"frequency_cm-1": 361, "symmetry": "Eg", "allowed_in": "Raman", "gruneisen_parameter": 1.02, "slope_cm-1_per_GPa": 2.8, "kinetic_energy_and_motion": "P 69%, Ru 31%; stretches Ru–P"}, {"frequency_cm-1": 362, "symmetry": "Eu", "allowed_in": "infrared", "gruneisen_parameter": 1.03, "slope_cm-1_per_GPa": 2.8, "kinetic_energy_and_motion": "P 68%, Ru 31%; stretches Ru–P"}, {"frequency_cm-1": 376, "symmetry": "A2u", "allowed_in": "infrared", "gruneisen_parameter": 0.6, "slope_cm-1_per_GPa": 1.7, "kinetic_energy_and_motion": "P 99%; stretches Ru–P"}, {"frequency_cm-1": 407, "symmetry": "A1g", "allowed_in": "Raman", "gruneisen_parameter": 0.92, "slope_cm-1_per_GPa": 2.9, "kinetic_energy_and_motion": "P 100%; stretches Ru–P and P–P"}], "bulk_modulus_GPa": 131, "percent_change_of_axes_for_1_percent_of_volume": {"a": 0.18, "c": 0.64}}, "structure": {"cell": {"a": 4.028, "c": 10.289}, "sites": [["La", "1a", 0, 0, 0], ["Y", "1d", 0.5, 0.5, 0.5], ["Ru", "4i", 0, 0.5, 0.2688], ["P", "2g", 0, 0, 0.3807], ["P", "2h", 0.5, 0.5, 0.1544]], "relaxed_in": "r²SCAN", "starting_structure": "a guess, made by putting other elements into another crystal's structure, and relaxing or resizing it with learned potentials"}, "ground_state": {"method": "r²SCAN", "program": "dft", "energy_above_hull_meV_per_atom": 0, "magnetic_order": "none"}, "notes_on_the_results": {"notes": ["The lines at 150 and 351 cm⁻¹ move too unevenly on the two sides to have a single slope. Squeezing and stretching give Grüneisen parameters of −1.64 and −0.11 at 150 cm⁻¹; −0.53 and 0.28 at 351 cm⁻¹. Any other figure for such a line is the mean of the two sides', and counts as no value.", "If it's really a metal, free electrons largely hide the infrared lines.", "A separate calculation of its harmonic spectrum, by frozen waves, found no imaginary mode at its own wavevectors."]}, "run_times": {"this_property": ["r²SCAN relaxation in a fixed cell, 5 runs (10 atoms, 576 k-points): from 11 s (2 steps) to 22 s (4 steps) on 16 vCPUs (Intel Xeon), summing to 82 s.", "r²SCAN DFPT Γ-point phonons with their ground state, 3 runs (10 atoms, 576 k-points): 13 to 18 min each on 16 vCPUs (Intel Xeon), summing to 47 min.", "Together these used 13 vCPU-hours."]}}